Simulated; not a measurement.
{"material": "amorphous La₅₈Zr₄₂ oxide", "family": "amorphous high-κ oxides", "design": {"base": "Zr", "second": "La", "second_percent": 58, "third": null, "third_percent": 0, "fourth": null, "fourth_percent": 0, "nitrogen": 0}, "nominal_atomic_percent": {"La": 21.4, "O": 63.1, "Zr": 15.5}, "method": "One cell of this glass, which learned potentials quenched from the melt and DFT then relaxed. One cell's values scatter about the glass's. Springs kept the hot anions from pairing. So fast a quench leaves more disorder than a real glass has, and the composition may really crystallise or unmix. VASP then calculated the cells in r²SCAN+rVV10 at one k-point, without spin. A cell counts as relaxed if no force is over 0.15 eV/Å. A learned potential proposes how the ions follow a strain or a field, and directions in which it slides are pinned. That can leave one cell's modulus a fifth too high. The moduli are Voigt's averages, an upper bound. Neighbours are counted within 1.32 times the cation's usual distance to its three nearest anions, and their means are over the cations. The mean bond length averages each kind of bond's median. The formation energy is from the elements' crystals and molecules, whose runs had their own cutoff and k-meshes, with no correction. The electrons' responses are plain r²SCAN's. The spectrum is of independent electrons on a finer mesh, with the empty bands raised by HSE06's shift. Tauc's line is fitted where α is 30,000 to 200,000 per cm, and no gap is given where it ends well below the cells' lowest transitions. The index is at 633 nm, from ε∞ in a finite field, with that spectrum's dispersion.", "check_against_measurements": {"summary": "Against measurements on dense films and bulk glasses of oxides and oxynitrides, this method's mean error, and its root-mean-square error in a change, were: density 1% low and 5% (45 cases); Young's modulus 18% low and 21% (29 cases); index 1% high and 3% (34 cases); dielectric constant κ 3% low and 37% (76 cases); Tauc gap 13% low and 23% (31 cases, and 1 with no value). Over amorphous materials of all sorts, they were 1% high and 2% for 50 bond lengths, and 1% high and 13% for 53 coordination numbers. No formation energy or thermal conductivity was compared.", "properties": {"density": {"bar": "met", "least_change_taken_as_resolved": "12%"}, "Young's modulus": {"bar": "missed, with an error in a change of 21% (23% among films), against a bar of 11% and 64% for predicting no change", "least_change_taken_as_resolved": "26%"}, "refractive index": {"bar": "missed, with an error in a change of 4.1% among films, against a bar of 3.5% and 19% for predicting no change", "least_change_taken_as_resolved": "7%"}, "dielectric constant κ": {"bar": "missed, with an error in a change of 37% (45% among films), against a bar of 15% and 90% for predicting no change", "least_change_taken_as_resolved": "57%"}, "Tauc gap": {"bar": "missed, with an error in a change of 23%, against a bar of 9% and 39% for predicting no change", "least_change_taken_as_resolved": "26%"}, "mean bond length": {"bar": "missed, with an error in a change of 2.7% among films, against a bar of 2% and 22% for predicting no change", "least_change_taken_as_resolved": "4%"}, "mean coordination number": {"bar": "missed, with an error in a change of 13% (15% among films), against a bar of 10% and 69% for predicting no change", "least_change_taken_as_resolved": "17%"}}}, "known_limit": "In the comparison with measurements, five of nine films with much La or Zr had a calculated κ of 1.6 to 1.8 times the measured one, though two of LaLuO₃ had a third too little. So a rise in κ that comes from adding either may not be real.", "atoms_in_the_cell": {"La": 22, "O": 63, "Zr": 15}, "density_g_per_cm3": 6.018, "youngs_modulus_gpa": 101.771, "mean_coordination": 6.459, "mean_bond_length_angstrom": 2.323, "formation_energy_ev_per_atom": -3.746, "bulk_modulus_gpa": 113.734, "shear_modulus_gpa": 37.669, "failures": [], "structure_from_the_learned_potential": {"cubic_cell_side_angstrom": 11.452, "positions_angstrom": {"La": [[5.889, 8.271, 6.068], [3.272, 10.625, 11.368], [5.782, 2.267, 9.827], [10.921, 5.121, 1.547], [0.329, 5.663, 9.208], [0.193, 10.23, 9.732], [6.686, 4.917, 1.461], [1.837, 2.428, 3.808], [9.172, 8.032, 0.173], [3.21, 4.094, 7.375], [3.36, 10.381, 4.154], [5.768, 8.889, 1.685], [3.844, 7.37, 9.511], [9.459, 7.928, 6.915], [11.178, 2.337, 7.124], [8.93, 2.771, 4.021], [3.592, 6.44, 3.571], [3.271, 10.962, 7.592], [8.426, 0.399, 0.428], [1.309, 2.269, 10.525], [8.491, 10.675, 4.078], [5.583, 1.318, 2.229]], "O": [[4.169, 10.883, 2.117], [3.678, 8.252, 0.654], [9.764, 3.779, 8.354], [3.563, 8.614, 6.67], [8.336, 5.634, 11.168], [1.054, 0.273, 0.388], [1.285, 0.196, 3.395], [7.244, 10.68, 2.042], [4.919, 2.615, 6.47], [1.308, 6.575, 2.275], [4.108, 5.047, 5.345], [6.864, 8.356, 10.446], [2.125, 3.297, 1.015], [7.909, 2.622, 11.172], [5.038, 10.888, 5.745], [0.106, 4.077, 3.529], [2.399, 6.36, 7.964], [7.14, 4.224, 8.859], [8.755, 6.281, 8.562], [4.697, 8.471, 3.802], [7.269, 3.503, 5.747], [9.83, 0.885, 2.288], [1.02, 9.144, 1.748], [7.765, 8.543, 4.561], [4.338, 9.644, 9.371], [1.17, 3.586, 8.57], [10.63, 0.618, 8.64], [10.117, 10.21, 0.387], [2.353, 5.88, 10.883], [6.762, 3.171, 2.998], [7.408, 7.291, 1.894], [10.619, 1.169, 5.102], [9.916, 4.093, 5.833], [6.337, 5.694, 3.846], [7.957, 11.365, 9.69], [10.033, 7.395, 2.232], [5.664, 11.417, 11.101], [1.853, 8.726, 10.235], [8.91, 4.876, 2.794], [1.403, 9.135, 4.77], [8.085, 1.106, 7.012], [1.812, 0.569, 5.982], [5.353, 5.681, 10.68], [7.981, 6.288, 5.951], [11.409, 6.566, 7.061], [2.267, 0.338, 9.468], [3.646, 3.295, 9.783], [7.005, 0.979, 4.41], [7.24, 9.671, 7.594], [5.203, 2.981, 0.544], [11.248, 6.942, 11.202], [9.769, 9.239, 8.901], [10.307, 6.873, 4.638], [5.743, 6.931, 8.064], [9.843, 10.217, 6.198], [1.391, 3.729, 5.845], [4.333, 5.285, 1.834], [0.938, 9.601, 7.294], [5.496, 0.444, 8.271], [1.533, 6.651, 4.872], [10.807, 3.895, 10.948], [4.177, 2.451, 3.744], [10.68, 9.882, 3.607]], "Zr": [[6.189, 1.047, 6.31], [0.084, 5.213, 5.234], [8.292, 4.649, 7.078], [6.911, 6.379, 9.566], [1.717, 7.86, 6.592], [8.283, 6.685, 3.73], [0.232, 10.858, 5.365], [5.567, 3.822, 4.65], [8.921, 3.971, 10.17], [8.975, 11.038, 7.95], [6.279, 10.204, 9.423], [0.193, 7.99, 3.401], [3.64, 4.35, 0.19], [1.695, 7.598, 0.498], [11.416, 11.023, 1.92]]}}, "structure_relaxed_by_dft": {"cubic_cell_side_angstrom": 11.444, "positions_angstrom": {"La": [[5.724, 7.487, 5.773], [3.34, 10.666, 11.334], [5.771, 2.187, 9.897], [11.041, 5.029, 1.544], [0.351, 5.707, 9.208], [0.204, 10.298, 9.73], [6.757, 4.802, 1.43], [1.835, 2.361, 4.091], [9.18, 7.988, 0.115], [3.325, 4.259, 7.506], [3.306, 10.097, 4.109], [5.686, 8.586, 1.79], [3.904, 7.428, 9.544], [9.358, 7.925, 6.936], [11.289, 2.352, 7.173], [8.966, 2.665, 4.039], [3.301, 5.89, 3.493], [3.272, 11.033, 7.522], [8.301, 0.293, 0.481], [1.382, 2.325, 10.575], [8.38, 10.526, 4.086], [5.472, 1.313, 2.443]], "O": [[4.148, 10.855, 2.146], [3.705, 8.328, 0.499], [9.85, 3.795, 8.396], [3.578, 8.723, 6.463], [8.381, 5.547, 11.107], [1.07, 0.32, 0.43], [1.254, 0.165, 3.492], [7.135, 10.524, 2.052], [4.88, 2.794, 6.466], [1.312, 6.586, 2.241], [4.417, 5.442, 5.584], [6.814, 8.28, 10.334], [2.085, 3.567, 1.012], [7.867, 2.566, 11.251], [4.649, 0.012, 5.45], [0.292, 4.118, 3.597], [2.416, 6.487, 7.975], [7.215, 4.104, 8.864], [8.738, 6.253, 8.5], [4.392, 8.038, 3.693], [7.29, 3.375, 5.808], [9.772, 0.875, 2.286], [1.071, 9.164, 1.797], [7.576, 8.403, 4.43], [4.332, 9.68, 9.283], [1.241, 3.65, 8.629], [10.603, 0.648, 8.608], [10.111, 10.183, 0.42], [2.403, 5.954, 10.834], [6.746, 3.157, 3.085], [7.485, 7.173, 1.767], [10.586, 1.219, 5.118], [9.968, 4.046, 5.846], [6.424, 5.732, 3.83], [7.942, 11.31, 9.687], [10.036, 7.347, 2.228], [5.642, 0.019, 11.022], [1.8, 8.742, 10.207], [8.984, 4.787, 2.786], [1.25, 9.16, 4.831], [8.069, 1.098, 6.995], [1.612, 0.761, 6.127], [5.394, 5.555, 10.605], [7.98, 6.17, 5.919], [11.395, 6.612, 7.062], [2.314, 0.416, 9.459], [3.693, 3.317, 9.81], [7.019, 0.932, 4.389], [7.291, 9.636, 7.576], [5.134, 2.938, 0.67], [11.267, 6.915, 11.215], [9.804, 9.216, 8.91], [10.288, 6.895, 4.656], [5.683, 6.722, 8.033], [9.814, 10.199, 6.174], [1.518, 3.904, 5.935], [4.487, 5.603, 1.633], [0.998, 9.683, 7.328], [5.521, 0.456, 8.149], [1.506, 6.722, 4.85], [10.825, 3.797, 10.988], [4.049, 3.123, 3.73], [10.601, 9.875, 3.574]], "Zr": [[6.15, 1.212, 6.28], [0.085, 5.263, 5.306], [8.364, 4.569, 7.105], [6.918, 6.285, 9.518], [1.729, 7.937, 6.597], [8.401, 6.645, 3.62], [0.179, 10.897, 5.391], [5.67, 4.001, 4.719], [8.95, 3.85, 10.205], [8.956, 11.048, 7.926], [6.302, 10.134, 9.303], [0.184, 8.003, 3.394], [3.71, 4.427, 0.166], [1.714, 7.642, 0.475], [11.38, 11.039, 1.934]]}}, "run_times": ["melt and quench on the learned potential PET-MAD-S 1.6 (with VASP's single points, to correct its pressure), 6 runs (100 to 103 atoms): 4,862 to 8,446 s each on 4 vCPUs (AMD EPYC, Intel Xeon).", "r²SCAN+rVV10 relaxation in VASP, 6 runs (100 to 103 atoms): 473 to 1,780 s each on 16 vCPUs (AMD EPYC, Intel Xeon).", "r²SCAN response to a field in VASP, 4 runs (103 atoms): 2,128 to 4,962 s each on 16 vCPUs (AMD EPYC, Intel Xeon).", "r²SCAN+rVV10 force constants in VASP, 4 runs (103 atoms): 1,076 to 1,583 s each on 16 vCPUs (AMD EPYC).", "r²SCAN+rVV10 elastic constants in VASP, 6 runs (100 to 103 atoms): 1,211 to 4,538 s each on 16 vCPUs (AMD EPYC, Intel Xeon).", "HSE06 levels in VASP, 4 runs (103 atoms): 620 to 663 s each on 16 vCPUs (AMD EPYC).", "r²SCAN optical spectrum in VASP, 4 runs (103 atoms): 944 to 2,332 s each on 16 vCPUs (AMD EPYC, Intel Xeon)."]}